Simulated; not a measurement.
{"property": "adsorption energy", "adsorbate": "MoCl5", "adsorbate_name": "molybdenum pentachloride", "adsorbate_formula": "Cl5Mo", "surface": "bare TiN(111), ending in Ti", "series": ["Adsorption of compounds of Mo on bare TiN(111), ending in Ti, changing the ligands", "Adsorption of the compounds MCl5 on bare TiN(111), ending in Ti, changing the central atom M", "Adsorption of MoCl5 on TiN(111), changing how the surface is ended"], "definition": "The energy of the slab with one adsorbate, less those of the relaxed clean slab and the free adsorbate, so that a negative one means binding. It has no zero-point, thermal or spin–orbit term.", "method": "Plane-wave PAW DFT in our DFT code, with a dipole correction and Gaussian smearing of 0.2 eV, extrapolated to none. r²SCAN+rVV10 relaxed the slabs at a cutoff of 570 eV with a shifted 2×2 mesh, and their energies are single points with a shifted 3×3 mesh. rev-vdW-DF2 and vdW-DF2 each relaxed the lowest structure and its references again, with no search of its own (so a looser form may be lower in it) and with the slab scaled to its own lattice, at 510 eV (570 for vdW-DF2). VASP 6.6.1 repeated the main single points at 600 eV, from two starts of the spins and with a free moment. Its slabs had real-space projectors, and each of their starts began with a rough run in RPBE. In at least one of VASP's single points the second start didn't finish, so the first was taken. The free adsorbate is in a box, at Γ with 0.01 eV of smearing. Our DFT code's cutoffs are the middle of a smooth edge, and its single points have its search for lower electronic states. Its runs with the adsorbate are spin-polarised, with a free moment.", "slab": "The slab was cut from the bulk crystal, with 7 atomic layers, of which 4 are Ti. The lowest 3 are held at the bulk's places. A held layer of O covers its back. Its cell has 48 Ti, 36 N and 12 O, and one adsorbate on one side, which is 1.08 per nm².", "search": "The learned potential PET-MAD with D3, the learned potential PET-OMat with D3 and another learned potential proposed poses from 288 starts and 96 further moves. DFT took a few steps in 20 trials, and went on to relax 2. The search was for the whole molecule, and didn't look for its reactions, whose products may lie much lower. Starts were put in contact, so a barrier may lie between the gas and a structure here.", "known_errors": "Against 5 measured energies of small molecules on RuO₂, IrO₂ and TiN, r²SCAN+rVV10 failed our check. It missed them by 0.47 eV on average (41% of their mean), mostly binding too strongly. The other methods' errors in the energies were 31% in rev-vdW-DF2, 17% in vdW-DF2 and 36% in RPBE. None of those adsorbates had Cl or Mo. Against the RPA on its own structures, on Cu, Ru, Mo and TiN, r²SCAN+rVV10 bound molecules more strongly by 0.42 eV on average (44%, in 38 cases), and atoms and radicals by 0.45 eV (12%, in 17). rev-vdW-DF2 did so by 21% and 13%. In 70 random cases, two searches that were at least as thorough as this one differed by over 0.05 eV in five (by up to 1.2 eV, or about 50%), and in a sixth only one of them found a minimum with the molecule whole. So a lower structure is missed in a few per cent or more. In 25 cases, 1.3 to 2 times the area moved the energy by 0.02 eV on average (1%), and 0.19 at most. On ten metallic faces two more held layers moved CO's and O's energies by 0.06 eV on average (2%), and by 0.13 at most.", "notes": ["This slab's lowest state is magnetic in r²SCAN+rVV10, and more weakly so in RPBE, which wasn't checked against a measurement.", "That magnetism lowers the clean slab by 0.7 eV in r²SCAN+rVV10, which is probably much exaggerated."], "doubts": ["Some of these results are doubtful; see the notes after them."], "adsorption_energy_eV": {"r²SCAN+rVV10": -9.15, "rev-vdW-DF2": -9.11, "vdW-DF2": null, "r²SCAN+rVV10 in VASP": -9.14}, "why_null": {"vdW-DF2": "It didn't keep this form in that functional. It is split into Cl2Mo (bonded to the surface's Ti) and 3 × Cl (bonded to the surface's Ti). Within the adsorbate 3 Mo–Cl bonds opened."}, "agreement": "The 2 functionals agree on the sign. They span 0.04 eV, or 0% of r²SCAN+rVV10's value.", "lower_product_from_another_start": {"about": "So in r²SCAN+rVV10 the whole adsorbate is at best metastable. The barrier to this wasn't calculated and may be high, and other products may lie lower.", "binding": "It is split into ClMo (bonded to the surface's Ti) and 4 × Cl (bonded to the surface's Ti). Within the adsorbate 4 Mo–Cl bonds opened.", "energy_from_the_same_zero_eV": {"r²SCAN+rVV10": -12.14, "rev-vdW-DF2": -12.12, "vdW-DF2": null}, "why_null": {"vdW-DF2": "It didn't keep this form in that functional. It is split into Mo (bonded to the surface's Ti) and 5 × Cl (bonded to the surface's Ti). Within the adsorbate 5 Mo–Cl bonds opened."}}, "log10_of_the_desorption_rate_per_s": {"about": "Only an estimate, which takes the binding energy for the barrier. Its prefactor of 1e16 per second is assumed, and could be off by two or three powers of ten. Each 0.1 eV of error in the energy is about another, and r²SCAN+rVV10 mostly binds too strongly, so the true rate is probably higher, and may lie outside the range. A reaction may come first.", "150 °C": {"r²SCAN+rVV10": -93, "range_over_the_functionals": [-93, -93]}, "300 °C": {"r²SCAN+rVV10": -64, "range_over_the_functionals": [-64, -64]}}, "in_r²SCAN+rVV10": {"geometry": {"about": "A bond here is a distance within 0.4 Å of the sum of two covalent radii, or 0.3 Å with H.", "binding": "Its Mo is bonded to 4 Ti of the surface; 4 of its Cl are each bonded to 3 Ti of the surface.", "bonds_to_the_surface": {"adsorbate Mo (which had bonds to 5 Cl) to surface Ti (which had 3 N among its neighbours)": {"ang": [2.52, 2.52, 3.15, 3.18], "bond_index_ICOBI": [0.87, 0.87, 0.3, 0.26]}, "adsorbate Cl (which had bonds to 1 Mo) to surface Ti (which had 3 N among its neighbours)": {"ang": [2.44, 2.44, 2.48, 2.48, 2.56, 2.56, 2.58, 2.58, 2.64, 2.65, 2.73, 2.73], "bond_index_ICOBI": [0.37, 0.37, 0.36, 0.36, 0.3, 0.3, 0.28, 0.28, 0.21, 0.21, 0.19, 0.19]}}, "height_of_its_lowest_Cl_over_the_outermost_Ti_ang": 1.9, "its_most_changed_bonds_free_and_adsorbed_ang": {"Mo–Cl": [[2.222, 2.506], [2.235, 2.515], [2.306, 2.514], [2.307, 2.506]]}, "largest_move_in_the_slab_but_for_H_ang": {"Ti": 0.15}, "shortest_distance_to_its_periodic_images_ang": 5.79}, "parts_of_the_energy_eV": {"straining_the_slab": 0.27, "straining_the_adsorbate": 2.36, "between_its_periodic_images_without_the_slab": -0.01, "joining_the_two_in_those_shapes": -11.77}, "rVV10's_term_within_the_whole_eV": -0.8, "bader_charges_e": {"net_on_the_adsorbate's_atoms": -3.05, "at_its_closest_bonds_before_and_after": {"adsorbate Mo (which had bonds to 5 Cl)": [2.08, 0.57], "adsorbate Cl (which had bonds to 1 Mo)": [-0.39, -0.77], "surface Ti (which had 3 N among its neighbours)": [1.04, 1.4]}}, "dipole_of_the_free_adsorbate_debye": 0.6, "work_function_clean_and_covered_eV": [4.57, 5.3], "d_band_centre_of_the_clean_site_from_the_fermi_level_eV": {"Ti": 1.07}, "moments_muB": {"free_adsorbate": 1.0, "clean_slab": 9.29, "slab_with_the_adsorbate": 3.62, "of_which_on_the_adsorbate_by_hirshfeld": 0.36, "sum_of_the_slab's_atoms'_sizes_clean_and_covered": [11.3, 4.0]}, "vibrations": {"about": "Harmonic and unscaled. The slab is fixed but for atoms bonded to the adsorbate (unless 6.5 or more times as heavy as their partner), so some modes are partly the slab's. The zero-point change is with all of it fixed. The adsorbed list has only modes with over 12% of their kinetic energy on the adsorbate, so it may lack the Mo–Ti stretching against the surface, in which mostly the slab's lighter atom moves. Modes against the surface are rough, and those under 100 cm⁻¹ aren't listed.", "free_per_cm": [442, 415, 394, 383, 321, 184, 177, 175, 147, 123], "adsorbed_per_cm": [356, 333, 323, 319, 314, 307, 303, 296, 283, 250, 245, 242, 235, 227, 223, 221, 217, 198, 195, 189, 183, 152, 138, 131, 113, 103], "change_of_zero_point_energy_on_adsorption_eV": 0.02}, "structure": {"about": "In Å, from the slab's nearest atom, with z along the outward normal.", "cell_ang": [[10.347, 0.0, 0.0], [-5.174, 8.961, 0.0], [0.0, 0.0, 29.0]], "adsorbate": ["Mo 3.90 0.75 2.06", "Cl 3.86 0.66 4.44", "Cl 4.47 -1.69 1.92", "Cl 3.42 3.21 1.98", "Cl 6.27 1.56 1.98", "Cl 1.50 0.02 1.92"], "nearest_atoms_of_the_slab": ["Ti 0.00 0.00 0.00", "Ti 5.21 -3.00 0.00", "Ti 2.58 4.47 0.02", "Ti 7.78 1.47 0.02", "Ti 2.60 1.49 0.02", "Ti 5.20 0.00 0.02", "Ti 5.17 2.95 0.13", "Ti 2.66 -1.40 0.11", "N 6.04 1.48 -1.11", "N 3.47 2.97 -1.11", "N 3.47 0.00 -1.16", "N 3.46 -2.99 -1.07", "N 0.88 -1.50 -1.07", "N 0.84 1.48 -1.11", "N 6.06 -1.54 -1.11", "Ti 7.75 4.48 0.00", "Ti 5.21 5.95 0.00", "Ti -0.03 3.00 -0.02", "Ti 7.82 -1.53 -0.02"]}}, "as_the_other_functionals_relaxed_it": {"rev-vdW-DF2": {"lattice_longer_by_percent": 0.1, "bond_from_its_Mo_to_Ti_ang": 2.54}}, "orbital_levels_from_the_vacuum_eV": {"about": "An empty level within 1.2 eV of the vacuum is left out.", "r²SCAN+rVV10": {"free_adsorbate": {"highest_filled": -6.44, "lowest_empty": -5.95}}}, "notes_on_the_results": {"doubts": ["In r²SCAN+rVV10, rev-vdW-DF2 and vdW-DF2 the slab's magnetism differs much with and without the adsorbate, so that value may include a change of magnetic state."]}, "runs_below": "They are those on the slab with its adsorbate, and any that ran out of memory. The references' had like inputs, and are left out with their warnings. The first steps were stopped after six on purpose, which our DFT code can call a failure.", "run_times": ["relaxations with a learned potential, and not DFT (102 atoms): 28 s on one shared H100.", "search for poses with the learned potential PET-MAD-S 1.6.0 and D3 (102 atoms): 478 s on 16 vCPUs (Intel Xeon).", "search for poses with the learned potential PET-OMat-S 1.0.0 and D3 (102 atoms): 744 s on 16 vCPUs (AMD EPYC).", "r²SCAN+rVV10 first steps from several poses in our DFT code, 6 runs (102 atoms): 1,203 to 5,772 s each on 8 vCPUs (AMD EPYC, Intel Xeon).", "r²SCAN+rVV10 relaxation in our DFT code (102 atoms): 4,404 s on 8 vCPUs (Intel Xeon).", "run in our DFT code that needed more memory: 1,011 s on 8 vCPUs (AMD EPYC).", "r²SCAN+rVV10 forces at displaced structures, for vibrations, in our DFT code (102 atoms): 11,695 s on 16 vCPUs (AMD EPYC).", "r²SCAN+rVV10 single point in our DFT code (102 atoms): 4,159 s on 16 vCPUs (Intel Xeon).", "r²SCAN+rVV10 single point in our DFT code (102 atoms): 1,104 s on 8 vCPUs (Intel Xeon).", "rev-vdW-DF2 relaxation in our DFT code, 2 runs (102 atoms): 133 to 208 s each on 8 vCPUs (AMD EPYC).", "rev-vdW-DF2 single point in our DFT code, 2 runs (102 atoms): 144 to 234 s each on 8 vCPUs (Intel Xeon).", "vdW-DF2 relaxation in our DFT code, 2 runs (102 atoms): 259 to 2,518 s each on 8 vCPUs (AMD EPYC, Intel Xeon).", "vdW-DF2 single point in our DFT code, 2 runs (102 atoms): 125 to 176 s each on 8 vCPUs (Intel Xeon)."]}